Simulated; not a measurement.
{"material": "LaPd₃ on CdSe(0001)", "family": "metallic compounds on III–V and II–VI semiconductors", "design": {"semiconductor": "CdSe", "face": "(0001)", "contact": "LaPd3"}, "name": "LaPd₃ on CdSe(0001)", "semiconductor": "CdSe", "semiconductor_face": "(0001)", "contact": "LaPd3", "contact_structure": "relaxed from COD 1523422", "contact_space_group": "Pm-3m", "spin": "none, so any magnetic order is left out", "terminating_element": null, "segregated_element": null, "method": "Periodic cells of alternating semiconductor and contact, each with two interfaces and its own orientation of the contact, which takes the strain. The learned potential PET-MAD chose each cell's endings and arrangement. Our DFT code then relaxed all but the semiconductor's middle in r²SCAN (PAW, 480 eV). A barrier joins r²SCAN's Fermi level to the bulk's HSE06 band edges through the electrostatic potential in that middle, with spin–orbit coupling in the valence edge. It is the named face's, and the interface energy is the mean of that face's and the opposite one's. The interface energy is against the bulk semiconductor and the strained contact, whose strain energy is the learned potential's, at the chemical potentials given, which are in the middle of any range that is left free, and against the pure element for any added atoms. That with no reservoir has each cell at the potentials that favour it least, of those that the two crystals allow. A relaxation has settled once its forces are under 0.12 eV/Å and the next step promises under 0.03 eV, or once they are under 0.35 eV/Å and two steps have gained under 0.03 eV.", "check_against_measurements": {"summary": "This method failed its comparison with measurements on such contacts. Against 47 published barriers of cleanly laid contacts on III–V crystals, nearly all pure metals and two on an antimony-covered face, it was 0.30 eV off (root mean square), and 0.19 eV too low on average. The difference between two contacts on one crystal was 0.22 eV off, which is worse than the 0.17 eV of predicting none, though the difference between two semiconductors under one metal did beat that. These compounds, the ordered alloys and interface energies are unchecked. So these values are this method's, and aren't known to be a real contact's.", "properties": {}}, "notes": ["on this polar face the barrier is rough, as the potential's slope in the semiconductor's middle is followed in a straight line to the face", "every interface is clean and at 0 K; the search lets the outer 3 to 4 Å of each crystal mix, which for a reactive metal can take up most or all of the contact, as that may be only 11 Å thick", "the search is short and can miss the lowest arrangement, and the barriers have no image lowering or band bending", "the k-mesh is shifted to leave out the zone's centre, so states at a band's very edge aren't sampled; a negative barrier means that the Fermi level lies in the band, and its size is rough", "VASP supplied the band edges' small steps from the k-mesh to the true extrema, and the spin–orbit shift", "the search could add or remove outer atoms, so the element that meets the contact needn't be the one that usually ends this face", "the comparison with measurements above has no II–VI crystal; in a separate one, electron barriers on ZnS, ZnTe and CdTe were nearly 0.4 eV too low"], "caution": "Some of these results are doubtful; see the notes after them.", "electron_barrier_eV": -0.39, "hole_barrier_eV": 1.81, "hse06_band_gap_eV": 1.41, "interface_energy_J_per_m2": -0.16, "interface_energy_with_no_reservoir_J_per_m2": 0.8, "values_are": "means over the cells", "cells_without_a_result": 0, "barrier_standard_error_eV": 0.14, "barrier_standard_error_is": "from the 0.14 eV by which such a contact's cells usually scatter", "chemical_potentials_against_the_elements_eV": {"Cd": -0.76, "Se": -0.76, "La": -1.66, "Pd": -0.55}, "cells": [{"contact_face": "(111)", "contact_strains_percent": [-3.2, -3.2], "area_angstrom2": 114.5, "formula": "Cd49La25Pd60Se56", "electron_barrier_eV": -0.39, "hole_barrier_eV": 1.81, "interface_energy_J_per_m2": -0.16, "rough_electron_barrier_at_the_opposite_face_eV": -0.12, "k_mesh": [4, 4, 1], "largest_force_eV_per_angstrom": 0.111, "relaxation_settled": true, "thickest_mixed_layer_angstrom": 3.6, "contact_atoms": 85, "contact_atoms_over_3.6_angstrom_from_the_semiconductors": 53, "structure_from_the_learned_potential": {"lattice_angstrom": [[-2.173, 11.292, 0.0], [-8.692, -7.528, 0.0], [2.987, 8.078, 40.597]], "species": ["Pd", "Pd", "Pd", "Pd", "Pd", "Pd", "Pd", "Pd", "Pd", "Pd", "Pd", "Pd", "La", "La", "La", "La", "Se", "Cd", "Pd", "Pd", "La", "La", "La", "La", "Se", "Se", "Se", "Pd", "Se", "Pd", "Cd", "Cd", "Se", "Se", "Cd", "Cd", "Cd", "La", "Cd", "Se", "Se", "Se", "Se", "Se", "Se", "Se", "Cd", "Cd", "Cd", "Cd", "Cd", "Cd", "Cd", "Se", "Se", "Se", "Se", "Se", "Se", "Se", "Cd", "Cd", "Cd", "Cd", "Cd", "Cd", "Cd", "Se", "Se", "Se", "Se", "Se", "Se", "Se", "Cd", "Cd", "Cd", "Cd", "Cd", "Cd", "Cd", "Se", "Se", "Se", "Se", "Se", "Se", "Se", "Cd", "Cd", "Cd", "Cd", "Cd", "Cd", "Cd", "Se", "Se", "Se", "Se", "Se", "Se", "Se", "Cd", "Cd", "Cd", "Cd", "Cd", "Cd", "Cd", "Se", "Se", "Se", "Se", "Se", "Se", "Se", "Cd", "Cd", "Cd", "Cd", "Cd", "Cd", "Cd", "La", "Se", "Se", "Se", "Se", "Se", "Se", "Se", "Pd", "Pd", "La", "La", "La", "Pd", "Pd", "Pd", "Pd", "Pd", "Pd", "La", "La", "La", "La", "Pd", "Pd", "Pd", "Pd", "Pd", "Pd", "Pd", "Pd", "Pd", "Pd", "Pd", "Pd", "Pd", "Pd", "Pd", "Pd", "Pd", "Pd", "Pd", "Pd", "Pd", "Pd", "Pd", "Pd", "La", "La", "La", "La", "Pd", "Pd", "Pd", "Pd", "Pd", "Pd", "Pd", "Pd", "Pd", "Pd", "Pd", "Pd", "La", "La", "La", "La"], "cartesian_positions_angstrom": [[-7.076, -4.373, -17.414], [-6.38, 5.912, -17.44], [-0.99, 4.06, -17.472], [-4.76, -2.396, -17.415], [-5.876, 3.16, -17.46], [-5.287, 0.27, -17.477], [-3.746, 5.021, -17.5], [-0.464, 1.28, -17.372], [-1.498, 6.981, -17.441], [-8.057, 1.269, -17.437], [-2.015, 9.71, -17.37], [-2.622, -0.608, -17.328], [-4.242, 7.884, -17.118], [-3.233, 2.159, -17.124], [-7.487, -1.467, -16.971], [-8.596, 4.06, -16.946], [-2.02, 5.33, -15.435], [-5.412, -3.967, -15.355], [-6.237, 1.478, -15.231], [-0.886, -0.267, -15.126], [-8.829, -4.791, -14.792], [-5.22, 4.618, -14.806], [-9.762, 0.947, -14.599], [-4.146, -0.913, -14.607], [-4.069, 8.548, -14.085], [-7.76, 3.083, -13.949], [-3.799, 1.961, -13.867], [-8.395, 5.464, -13.7], [-7.077, -0.529, -13.653], [-5.976, 7.092, -13.269], [-10.625, 3.968, -12.677], [-9.26, -1.249, -11.899], [-8.824, -3.858, -12.054], [-4.985, 4.904, -11.913], [-6.036, -3.957, -11.807], [-3.306, 7.072, -11.87], [-2.7, 3.618, -11.67], [-6.103, 1.883, -11.76], [-9.952, 1.631, -11.256], [-4.396, 0.136, -9.707], [-0.066, 0.102, -9.483], [-4.275, 7.674, -9.377], [-8.57, 0.004, -9.371], [-6.679, 3.641, -9.321], [-6.364, -3.73, -9.197], [-2.284, 3.779, -9.04], [-8.651, -4.939, -8.437], [-2.177, 6.368, -8.381], [-6.302, -1.194, -8.391], [-8.868, 2.625, -8.322], [-2.214, -1.09, -8.446], [-4.487, 2.456, -8.342], [-6.359, 6.21, -8.434], [-8.692, -5.018, -5.757], [-2.173, 6.273, -5.757], [-6.519, -1.255, -5.757], [-8.692, 2.509, -5.757], [-2.173, -1.255, -5.757], [-4.346, 2.509, -5.757], [-6.519, 6.273, -5.757], [-6.519, -3.764, -4.877], [-8.692, 0.0, -4.877], [-4.346, 0.0, -4.877], [-6.519, 3.764, -4.877], [0.0, 0.0, -4.877], [-2.173, 3.764, -4.877], [-4.346, 7.528, -4.877], [-6.519, -3.764, -2.212], [-8.692, 0.0, -2.212], [-4.346, 0.0, -2.212], [-6.519, 3.764, -2.212], [0.0, 0.0, -2.212], [-2.173, 3.764, -2.212], [-4.346, 7.528, -2.212], [-8.692, -5.018, -1.332], [-2.173, 6.273, -1.332], [-6.519, -1.255, -1.332], [-8.692, 2.509, -1.332], [-2.173, -1.255, -1.332], [-4.346, 2.509, -1.332], [-6.519, 6.273, -1.332], [-8.692, -5.018, 1.332], [-2.173, 6.273, 1.332], [-6.519, -1.255, 1.332], [-8.692, 2.509, 1.332], [-2.173, -1.255, 1.332], [-4.346, 2.509, 1.332], [-6.519, 6.273, 1.332], [-6.519, -3.764, 2.212], [-8.692, 0.0, 2.212], [-4.346, 0.0, 2.212], [-6.519, 3.764, 2.212], [0.0, 0.0, 2.212], [-2.173, 3.764, 2.212], [-4.346, 7.528, 2.212], [-6.519, -3.764, 4.877], [-8.692, 0.0, 4.877], [-4.346, 0.0, 4.877], [-6.519, 3.764, 4.877], [0.0, 0.0, 4.877], [-2.173, 3.764, 4.877], [-4.346, 7.528, 4.877], [-8.692, -5.018, 5.757], [-2.173, 6.273, 5.757], [-6.519, -1.255, 5.757], [-8.692, 2.509, 5.757], [-2.173, -1.255, 5.757], [-4.346, 2.509, 5.757], [-6.519, 6.273, 5.757], [-8.279, -5.084, 8.353], [-2.398, 6.113, 8.449], [-6.513, -1.184, 8.477], [-8.817, 2.35, 8.363], [-2.137, -1.221, 8.464], [-4.285, 2.562, 8.504], [-6.555, 6.284, 8.538], [-1.792, 3.548, 8.96], [-6.721, 3.682, 9.002], [0.034, 0.012, 9.351], [-8.823, -0.195, 9.23], [-4.314, 0.046, 9.38], [-4.442, 7.665, 9.499], [-6.437, -3.576, 9.639], [-4.046, 4.522, 11.229], [-10.126, 0.298, 11.485], [-1.367, 3.494, 11.699], [-6.603, 3.129, 11.739], [-8.12, -6.983, 11.901], [-3.839, -0.47, 11.96], [-5.19, 7.155, 12.152], [-6.736, -2.877, 12.22], [-8.876, 2.325, 12.383], [-3.141, 1.77, 12.442], [-3.397, 9.658, 13.025], [-6.492, 0.257, 13.065], [-7.876, 5.673, 13.078], [-2.994, 6.526, 13.243], [-4.563, -2.445, 13.548], [-0.547, 1.782, 13.727], [-9.284, -0.043, 13.784], [-2.455, 3.947, 13.858], [-5.245, 3.322, 13.818], [-7.914, -2.909, 15.094], [-3.377, 0.988, 15.319], [-8.86, 2.657, 15.374], [-4.644, 6.502, 15.51], [-7.252, -5.744, 15.734], [-1.784, 5.679, 15.82], [-2.875, -1.912, 15.72], [-5.581, -1.015, 15.751], [-2.405, 8.425, 15.762], [-0.719, -0.109, 15.769], [-6.778, 4.61, 15.796], [-5.187, -3.9, 15.795], [-6.135, 1.754, 15.908], [-1.28, 2.836, 16.082], [-3.929, 3.757, 16.09], [-8.127, -0.107, 16.075], [-5.041, 0.543, 18.214], [-9.385, -3.156, 18.29], [-6.146, 6.208, 18.185], [-10.474, 2.438, 18.143], [-2.374, -0.364, 18.136], [-6.751, -4.135, 18.122], [-3.466, 5.323, 18.328], [-7.804, 1.541, 18.313], [-2.923, 2.39, 18.361], [-7.224, -1.396, 18.311], [-4.006, 8.081, 18.153], [-8.348, 4.292, 18.15], [-4.534, -2.263, 18.249], [-8.866, -6.04, 18.331], [-5.625, 3.372, 18.399], [-9.958, -0.38, 18.335], [-6.153, -2.579, 20.806], [-1.838, 1.176, 20.821], [-7.265, 3.073, 20.836], [-2.935, 6.841, 20.798], [-5.597, 7.759, 20.784], [-9.933, 3.986, 20.761], [-4.505, 2.098, 20.872], [-8.843, -1.637, 20.834], [-3.963, -0.671, 20.784], [-8.307, -4.418, 20.769], [-5.066, 5.004, 20.838], [-9.399, 1.208, 20.788], [-7.787, 5.905, 20.582], [-3.446, 9.66, 20.612], [-6.673, 0.241, 20.706], [-2.35, 4.019, 20.718]]}, "structure_relaxed_in_r2scan": {"lattice_angstrom": [[-2.173, 11.292, 0.0], [-8.692, -7.528, 0.0], [2.957, 8.101, 40.635]], "species": ["Pd", "Pd", "Pd", "Pd", "Pd", "Pd", "Pd", "Pd", "Pd", "Pd", "Pd", "Pd", "La", "La", "La", "La", "Se", "Cd", "Pd", "Pd", "La", "La", "La", "La", "Se", "Se", "Se", "Pd", "Se", "Pd", "Cd", "Cd", "Se", "Se", "Cd", "Cd", "Cd", "La", "Cd", "Se", "Se", "Se", "Se", "Se", "Se", "Se", "Cd", "Cd", "Cd", "Cd", "Cd", "Cd", "Cd", "Se", "Se", "Se", "Se", "Se", "Se", "Se", "Cd", "Cd", "Cd", "Cd", "Cd", "Cd", "Cd", "Se", "Se", "Se", "Se", "Se", "Se", "Se", "Cd", "Cd", "Cd", "Cd", "Cd", "Cd", "Cd", "Se", "Se", "Se", "Se", "Se", "Se", "Se", "Cd", "Cd", "Cd", "Cd", "Cd", "Cd", "Cd", "Se", "Se", "Se", "Se", "Se", "Se", "Se", "Cd", "Cd", "Cd", "Cd", "Cd", "Cd", "Cd", "Se", "Se", "Se", "Se", "Se", "Se", "Se", "Cd", "Cd", "Cd", "Cd", "Cd", "Cd", "Cd", "La", "Se", "Se", "Se", "Se", "Se", "Se", "Se", "Pd", "Pd", "La", "La", "La", "Pd", "Pd", "Pd", "Pd", "Pd", "Pd", "La", "La", "La", "La", "Pd", "Pd", "Pd", "Pd", "Pd", "Pd", "Pd", "Pd", "Pd", "Pd", "Pd", "Pd", "Pd", "Pd", "Pd", "Pd", "Pd", "Pd", "Pd", "Pd", "Pd", "Pd", "Pd", "Pd", "La", "La", "La", "La", "Pd", "Pd", "Pd", "Pd", "Pd", "Pd", "Pd", "Pd", "Pd", "Pd", "Pd", "Pd", "La", "La", "La", "La"], "cartesian_positions_angstrom": [[-7.046, -4.396, -17.409], [-6.344, 5.915, -17.443], [-0.972, 4.056, -17.459], [-4.738, -2.414, -17.405], [-5.84, 3.145, -17.464], [-5.275, 0.269, -17.461], [-3.694, 5.017, -17.489], [-0.421, 1.252, -17.382], [-1.486, 6.956, -17.443], [-8.027, 1.254, -17.409], [-2.003, 9.712, -17.36], [-2.58, -0.623, -17.312], [-4.21, 7.873, -17.119], [-3.187, 2.142, -17.179], [-7.485, -1.491, -17.028], [-8.544, 4.033, -16.988], [-1.978, 5.361, -15.403], [-5.38, -4.001, -15.355], [-6.226, 1.512, -15.247], [-0.857, -0.258, -15.115], [-8.766, -4.837, -14.831], [-5.162, 4.624, -14.856], [-9.752, 1.001, -14.647], [-4.121, -0.877, -14.676], [-4.047, 8.559, -14.064], [-7.78, 3.197, -14.041], [-3.804, 1.984, -13.841], [-8.244, 5.53, -13.513], [-7.098, -0.484, -13.587], [-5.955, 7.184, -13.214], [-10.718, 3.955, -12.613], [-9.337, -1.447, -12.121], [-8.838, -4.09, -12.014], [-5.056, 4.882, -11.939], [-6.048, -3.752, -11.796], [-3.286, 7.014, -11.872], [-2.746, 3.6, -11.662], [-6.201, 1.972, -11.807], [-9.806, 1.557, -11.351], [-4.409, 0.134, -9.702], [-0.068, 0.086, -9.485], [-4.299, 7.66, -9.379], [-8.621, -0.018, -9.324], [-6.71, 3.646, -9.277], [-6.382, -3.7, -9.168], [-2.311, 3.768, -9.022], [-8.67, -4.96, -8.477], [-2.193, 6.357, -8.399], [-6.343, -1.145, -8.409], [-8.906, 2.538, -8.349], [-2.232, -1.084, -8.482], [-4.519, 2.437, -8.358], [-6.38, 6.208, -8.465], [-8.692, -5.018, -5.757], [-2.173, 6.273, -5.757], [-6.519, -1.255, -5.757], [-8.692, 2.509, -5.757], [-2.173, -1.255, -5.757], [-4.346, 2.509, -5.757], [-6.519, 6.273, -5.757], [-6.519, -3.764, -4.877], [-8.692, 0.0, -4.877], [-4.346, 0.0, -4.877], [-6.519, 3.764, -4.877], [0.0, 0.0, -4.877], [-2.173, 3.764, -4.877], [-4.346, 7.528, -4.877], [-6.519, -3.764, -2.212], [-8.692, 0.0, -2.212], [-4.346, 0.0, -2.212], [-6.519, 3.764, -2.212], [0.0, 0.0, -2.212], [-2.173, 3.764, -2.212], [-4.346, 7.528, -2.212], [-8.692, -5.018, -1.332], [-2.173, 6.273, -1.332], [-6.519, -1.255, -1.332], [-8.692, 2.509, -1.332], [-2.173, -1.255, -1.332], [-4.346, 2.509, -1.332], [-6.519, 6.273, -1.332], [-8.692, -5.018, 1.332], [-2.173, 6.273, 1.332], [-6.519, -1.255, 1.332], [-8.692, 2.509, 1.332], [-2.173, -1.255, 1.332], [-4.346, 2.509, 1.332], [-6.519, 6.273, 1.332], [-6.519, -3.764, 2.212], [-8.692, 0.0, 2.212], [-4.346, 0.0, 2.212], [-6.519, 3.764, 2.212], [0.0, 0.0, 2.212], [-2.173, 3.764, 2.212], [-4.346, 7.528, 2.212], [-6.519, -3.764, 4.877], [-8.692, 0.0, 4.877], [-4.346, 0.0, 4.877], [-6.519, 3.764, 4.877], [0.0, 0.0, 4.877], [-2.173, 3.764, 4.877], [-4.346, 7.528, 4.877], [-8.692, -5.018, 5.757], [-2.173, 6.273, 5.757], [-6.519, -1.255, 5.757], [-8.692, 2.509, 5.757], [-2.173, -1.255, 5.757], [-4.346, 2.509, 5.757], [-6.519, 6.273, 5.757], [-8.306, -5.081, 8.333], [-2.358, 6.075, 8.417], [-6.489, -1.167, 8.461], [-8.807, 2.36, 8.344], [-2.134, -1.228, 8.444], [-4.316, 2.552, 8.46], [-6.561, 6.302, 8.494], [-1.846, 3.464, 9.051], [-6.726, 3.714, 9.04], [0.035, 0.008, 9.371], [-8.815, -0.184, 9.213], [-4.278, 0.054, 9.416], [-4.372, 7.618, 9.43], [-6.45, -3.576, 9.616], [-4.072, 4.48, 11.318], [-10.038, 0.268, 11.503], [-1.26, 3.709, 11.676], [-6.65, 3.084, 11.707], [-8.123, -6.973, 11.903], [-3.873, -0.389, 12.015], [-5.166, 7.189, 12.058], [-6.678, -2.901, 12.201], [-8.912, 2.328, 12.553], [-2.637, 1.69, 12.04], [-3.397, 9.6, 13.048], [-6.609, 0.226, 13.103], [-7.841, 5.654, 13.137], [-3.091, 6.505, 13.346], [-4.542, -2.429, 13.624], [-0.505, 1.71, 13.827], [-9.377, -0.071, 13.854], [-2.524, 3.866, 13.792], [-5.337, 3.436, 13.83], [-7.928, -2.932, 15.077], [-3.369, 0.977, 15.209], [-8.88, 2.655, 15.419], [-4.665, 6.506, 15.599], [-7.265, -5.744, 15.781], [-1.782, 5.647, 15.794], [-2.882, -1.9, 15.744], [-5.575, -1.021, 15.733], [-2.418, 8.397, 15.83], [-0.721, -0.122, 15.828], [-6.785, 4.592, 15.856], [-5.205, -3.884, 15.805], [-6.129, 1.76, 15.865], [-1.299, 2.851, 16.078], [-3.941, 3.722, 16.062], [-8.116, -0.136, 16.103], [-5.079, 0.534, 18.168], [-9.407, -3.178, 18.304], [-6.171, 6.209, 18.216], [-10.494, 2.434, 18.192], [-2.396, -0.369, 18.146], [-6.757, -4.141, 18.14], [-3.475, 5.29, 18.319], [-7.816, 1.539, 18.316], [-2.945, 2.388, 18.351], [-7.245, -1.403, 18.353], [-4.027, 8.088, 18.21], [-8.36, 4.291, 18.188], [-4.559, -2.246, 18.295], [-8.891, -6.044, 18.375], [-5.634, 3.356, 18.428], [-9.976, -0.398, 18.368], [-6.166, -2.564, 20.857], [-1.847, 1.193, 20.868], [-7.265, 3.077, 20.863], [-2.943, 6.838, 20.85], [-5.605, 7.769, 20.82], [-9.939, 3.999, 20.806], [-4.499, 2.113, 20.908], [-8.855, -1.63, 20.89], [-3.972, -0.663, 20.828], [-8.317, -4.413, 20.822], [-5.074, 4.997, 20.878], [-9.407, 1.209, 20.815], [-7.793, 5.926, 20.616], [-3.463, 9.673, 20.656], [-6.669, 0.251, 20.728], [-2.358, 4.032, 20.752]]}}], "notes_on_the_results": {"notes": ["in cell 1 the two interfaces together are rich in the semiconductor's anions, as the search could choose among a face's endings and add atoms; a real contact with fewer to draw on could have another barrier", "at electron barriers under 0.16 eV the Fermi level is inside r²SCAN's own conduction band, whose electrons may hold the barrier up", "in its cell the two crystals have mixed, so the interface isn't abrupt: the barrier there is that of the mixed layer found, and not of the contact's own crystal and face, and the interface energy includes the heat of that reaction, as far as this thin cell and short search let it go", "the search could add or remove atoms at the chemical potentials given, as if from a reservoir, and the interface energy includes what that gained; had the two crystals been their only source, with pure elements left over, the same cells would give 0.80 J/m², or less if those elements reacted in turn", "the calculated gap is 0.2 to 0.4 eV narrower than the measured one"]}, "run_times": ["structure search with the learned potential PET-MAD (190 atoms): 1,243 s on 16 vCPUs (AMD EPYC).", "r²SCAN relaxation in our DFT code (190 atoms): 533 s on 60 vCPUs (Intel Xeon).", "r²SCAN single point in our DFT code (190 atoms): 4,585 s on 60 vCPUs (AMD EPYC)."]}